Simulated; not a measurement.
{"formula": "TaNbZn2", "space_group": "P4/mmm", "property": "plasma frequency and Fermi velocity", "method": {"name": "r²SCAN", "program": "The DFT code and BoltzTraP2 26.3.1", "known_error": "In our tests on 28 metals, its plasma frequencies missed the measured ones by 13% in the median and were mostly too high, most of all in the magnets Fe and FeSn, at 1.7 and 2.6 times the measured."}, "notes": ["BoltzTraP2 interpolated the bands from 720 irreducible k-points. The sums over the Fermi surface are at 300 K, without spin–orbit coupling. The plasma frequency is Drude's, unscreened. All electrons are taken to have one mean free path λ, which isn't calculated. Correlations that make electrons heavier are left out."], "structure": {"cell": {"a": 3.997, "c": 3.957}, "sites": [["Ta", "1a", 0, 0, 0], ["Nb", "1c", 0.5, 0.5, 0], ["Zn", "2e", 0, 0.5, 0.5]], "relaxed_in": "r²SCAN", "starting_structure": "a calculated one from the Alexandria database"}, "values": {"plasma_frequency_eV": 5.65, "rms_fermi_velocity_1e5_m_per_s": 6.88, "resistivity_times_mean_free_path_1e-16_ohm_m2": 11.0, "lowest_plasma_frequency_eV": 3.5, "highest_plasma_frequency_eV": 6.47, "resistivity_times_mean_free_path_along_best_axis_1e-16_ohm_m2": 8.65, "resistivity_times_mean_free_path_along_worst_axis_1e-16_ohm_m2": 24.0}, "ground_state": {"method": "r²SCAN", "program": "dft", "energy_above_hull_meV_per_atom": 99, "magnetic_order": "none"}, "notes_on_the_results": {"notes": ["The plasma frequency is 6.47 eV in the ab plane and 3.50 along c, with a root mean square of 5.65. On their own k-mesh, these sums have 0.41 states per eV and atom at the Fermi level.", "The resistivity times λ is 8.65 × 10⁻¹⁶ Ω m² in the ab plane and 24.0 along c, with a harmonic mean of 11.0."]}, "run_times": {"this_property": ["r²SCAN single point with band energies, 5 runs (4 atoms, 686 k-points): from 7 s (bands at 320 k-points) to 14 s (bands at 720 k-points) on 4 vCPUs (AMD EPYC), summing to 53 s.", "BoltzTraP2, band interpolation and Boltzmann transport, 3 runs (4 atoms, 4 bands): from 7 s (294 irreducible k-points) to 9 s (720 irreducible k-points) on 4 vCPUs (AMD EPYC), summing to 25 s.", "Together these used 5.2 vCPU-minutes."]}}